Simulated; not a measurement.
{"formula": "MgSiP2", "space_group": "Pna2_1", "property": "piezoelectric response", "method": {"name": "r²SCAN, from the Berry phases and stresses of strained cells, the Born charges and the vibrations at Γ, at 0 K", "program": "dft", "known_error": "In our tests of r²SCAN on three crystals like wurtzite, d₃₃ was 2 to 20% from the measured one, and a soft crystal's coefficients, or those whose electrons' and atoms' parts largely cancel, can be much further off."}, "notes": ["The coefficients are the independent ones of one domain, in Voigt's notation, with x along a and y in the plane of a and b. e is for a held strain, and d for a free crystal.", "The remaining notes are on the crystal's structure and ground state.", "The gap in r²SCAN is typically 20 to 30% too narrow, by our tests."], "values": {"largest_longitudinal_e_C_per_m2": 0.36, "largest_longitudinal_d_pC_per_N": 3.8, "largest_shear_d_pC_per_N": 6.5, "size_of_hydrostatic_d_pC_per_N": 0.1, "largest_longitudinal_g_mV_m_per_N": 40.7, "largest_thickness_coupling_k2_percent": 1.0, "largest_shear_thickness_coupling_k2_percent": 1.4, "largest_clamped_film_e31f_C_per_m2": 0.35, "largest_harvesting_figure_GPa": 1.3, "e_C_per_m2": {"e15": -0.18, "e24": -0.08, "e31": -0.17, "e32": -0.21, "e33": 0.36}, "d_pC_per_N": {"d15": -6.5, "d24": -2.0, "d31": -1.1, "d32": -2.6, "d33": 3.8}, "elastic_constants_GPa": {"C11": 125, "C12": 65.1, "C13": 37.7, "C22": 130, "C23": 53.6, "C33": 142, "C44": 39.0, "C55": 27.5, "C66": 43.9}}, "structure": {"cell": {"a": 6.574, "b": 8.04, "c": 6.349}, "sites": [["Mg", "4a", 0.0881, 0.1205, 0], ["Si", "4a", 0.0694, 0.626, 0.0038], ["P", "4a", 0.0524, 0.6072, 0.3593], ["P", "4a", 0.1029, 0.1458, 0.3997]], "relaxed_in": "r²SCAN", "starting_structure": "a calculated one from the Alexandria database"}, "ground_state": {"method": "r²SCAN", "program": "dft", "energy_above_hull_meV_per_atom": 0, "magnetic_order": "none"}, "notes_on_the_results": {"notes": ["The longitudinal e is largest in size along c, at +0.36 C/m². Of that, −0.51 comes from the electrons with the atoms held, and +0.87 from the atoms' shifts.", "A plate's most nearly longitudinal thickness vibration has a coupling k² of up to 1.0%, with the plate's normal along c. Along it, the static permittivity with the cell held is 10.4, and the stiffness against stretching is 142 GPa. A shear thickness vibration's k² is up to 1.4%, with the normal along (x, y, z) = (0.00, 0.56, 0.83). Its motion is along (x, y, z) = (0.00, 0.85, −0.52), with an e of 0.23 C/m² in size and a stiffness at zero field of 40.8 GPa. The static permittivity along that normal is 10.2.", "In a film that its substrate holds in the plane, the transverse coefficient e₃₁,f, which is the charge on its faces for a stretch in the plane, is up to 0.35 C/m² in size, with the film's normal along c. With that normal, e₃₁,f is −0.35 C/m² for a stretch along (x, y, z) = (0.00, 1.00, 0.00), against −0.26 for one across that. Of the −0.35, +0.50 comes from the electrons with the atoms held, and −0.85 from the atoms' shifts. The harvesting figure e₃₁,f²/ε is up to 1.3 GPa, with the normal along c, where the film's relative permittivity is 10.5.", "In size, the largest longitudinal d is 3.8 pC/N, along c. The largest voltage coefficient g of a plate with electrodes on its faces, which is d over the free crystal's permittivity, both along its normal, is 40.7 mV m/N, along c. The largest shear coefficient of any cut is 6.5 pC/N in size, with the field along a, and the shear in a plane that contains the field. The hydrostatic coefficient, which is the polarisation that an equal pressure on all sides gives, is 0.1 pC/N in size. For a field along the polar axis, in whichever sense gives the larger result, the least of the three principal strain coefficients is −2.6 pC/N."]}, "run_times": {"this_property": ["r²SCAN DFPT Γ-point phonons, permittivity and Born charges with their ground state (16 atoms, 48 k-points, 180-point k-mesh for the density and further k-points of its own for the field's response): 90 s on 16 vCPUs (AMD EPYC).", "r²SCAN single point with Berry-phase polarisation, 7 runs (16 atoms, 48 k-points): 36 to 43 s each on 4 vCPUs (AMD EPYC), summing to 4.7 min.", "Together these used 43 vCPU-minutes."]}}